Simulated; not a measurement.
{"formula": "NbSe2", "space_group": "R3m", "property": "Bader charges", "method": {"name": "r²SCAN+rVV10, with Bader's analysis of the density", "program": "our DFT code", "known_error": "In our tests on over 100 crystals, our DFT code's and VASP's mean charges of an element differed by 0.01 e in the median, and by about 0.3 e at most, in perchlorates, where our DFT code's match a calculation with all the electrons."}, "notes": ["A Bader charge is not an oxidation state: in a salt it's usually smaller, and in an alloy it also counts how the atoms share the space.", "Our own script averages the atoms' charges, and gives any maximum of the density on a bond between two like atoms of a non-metal or metalloid to those atoms.", "Electrons between the atoms, as in an electride, count as an atom's unless the density has a maximum there.", "The remaining notes are on the crystal's structure and ground state.", "r²SCAN+rVV10 can give a metal moments that are too large, or that the real one lacks, and can choose the wrong order."], "caution": "The crystal's structure or ground state is in some doubt; see the notes after the results.", "values": {"mean_charges_e": {"Nb": 1.53, "Se": -0.77}, "mean_basin_volumes_Å3": {"Nb": 13.9, "Se": 26.8}}, "structure": {"cell": {"a": 3.473, "c": 19.378}, "sites": [["Nb", "3a", 0, 0, 0], ["Se", "3a", 0, 0, 0.2474], ["Se", "3a", 0, 0, 0.4196]], "relaxed_in": "r²SCAN+rVV10", "starting_structure": "a measured one from the Crystallography Open Database"}, "ground_state": {"method": "r²SCAN+rVV10", "program": "our DFT code", "energy_above_hull_meV_per_atom": 0, "magnetic_order": "ferromagnetic", "kind_of_order_is_decided_in_this_method": false}, "notes_on_the_results": {"notes": ["The remaining notes are on the crystal's structure and ground state.", "The magnetic order is undecided, since the lowest states are too close to rank with confidence.", "The gap depends on the order: in r²SCAN+rVV10 and on the same k-points, another state, with opposed spins and no net moment, has a gap of 0.26 eV."]}, "run_times": {"this_property": ["Our DFT code, r²SCAN+rVV10 single point with Bader charges (3 atoms, 3,200 k-points, spin-polarised): 22 s on 16 vCPUs (AMD EPYC)."]}}